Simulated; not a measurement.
{"formula": "Rb2TeI6", "space_group": "Fm-3m", "property": "Bader charges", "method": {"name": "r²SCAN+rVV10, with Bader's analysis of the density", "program": "our DFT code", "known_error": "In our tests on over 100 crystals, our DFT code's and VASP's mean charges of an element differed by 0.01 e in the median, and by about 0.3 e at most, in perchlorates, where our DFT code's match a calculation with all the electrons."}, "notes": ["A Bader charge is not an oxidation state: in a salt it's usually smaller, and in an alloy it also counts how the atoms share the space.", "Our own script averages the atoms' charges, and gives any maximum of the density on a bond between two like atoms of a non-metal or metalloid to those atoms.", "The values leave out spin–orbit coupling.", "The remaining notes are on the crystal's structure and ground state.", "The gap of a halide in r²SCAN+rVV10 is typically 25 to 35% too narrow, by our tests.", "With spin–orbit coupling a gap in r²SCAN+rVV10 is usually too narrow, so it needn't be nearer the real one than the gap without."], "caution": "The crystal's structure or ground state is in some doubt; see the notes after the results.", "structure": {"cell": {"a": 11.579}, "sites": [["Rb", "8c", 0.25, 0.25, 0.25], ["Te", "4a", 0, 0, 0], ["I", "24e", 0.2535, 0, 0]], "relaxed_in": "r²SCAN+rVV10", "starting_structure": "a calculated one from the Materials Cloud three-dimensional crystals database, as copied in the data set Massive Atomic Diversity"}, "values": {"mean_charges_e": {"Rb": 0.87, "Te": 0.91, "I": -0.44}, "mean_basin_volumes_Å3": {"Rb": 32.6, "Te": 22.5, "I": 50.1}}, "ground_state": {"method": "r²SCAN+rVV10", "program": "our DFT code", "energy_above_hull_meV_per_atom": 11, "magnetic_order": "none"}, "notes_on_the_results": {"notes": ["The remaining notes are on the crystal's structure and ground state.", "The crystal lies 11 meV per atom above another structure of this formula, one built by analogy with a form of K₂TeI₆, in space group P2_1/c.", "Another structure of this formula, one from the Materials Project in space group P4/mnc, lies 9 meV per atom below the crystal."]}, "run_times": {"this_property": ["Our DFT code, r²SCAN+rVV10 single point with Bader charges (9 atoms, 5×5×5 k-mesh): 17 s on 4 vCPUs (AMD EPYC)."]}}